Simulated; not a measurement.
{"formula": "Ag3VO4", "space_group": "C2/c", "property": "the band gap in the modified Becke–Johnson potential, a semilocal stand-in for a hybrid", "method": {"name": "the mBJ potential, starting from the crystal as relaxed in r²SCAN", "program": "VASP 6.6.1", "run_in": "mBJ", "in_general": "Tran and Blaha's potential (2009) is made for gaps. It is self-consistent on the ground state's structure and magnetic order, without spin–orbit coupling. In our tests against measured gaps, it erred by 0.2 eV without bias for 29 common s–p semiconductors, where r²SCAN was 0.55 too low. mBJ averaged 0.7 too low for wide-gap insulators, 0.4 for empty d shells and 1.3 for copper(I). Open d shells can be far off. VASP gives the potential and its levels, and our own scripts find the band edges.", "caveats": ["The authors of mBJ fitted its two parameters to the measured band gaps of 23 solids, and this crystal may have been among them."]}, "values": {"band_gap_in_mBJ_in_eV": 1.92, "excess_of_the_least_direct_gap_over_the_band_gap_in_mBJ_in_eV": 0.14}, "structure": {"cell": {"a": 10.083, "b": 4.986, "c": 10.202, "beta": 115.64}, "sites": [["Ag", "4a", 0, 0, 0], ["Ag", "8f", 0.2378, 0.4528, 0.0945], ["V", "4e", 0, 0.5358, 0.25], ["O", "8f", 0.0931, 0.3329, 0.3979], ["O", "8f", 0.1207, 0.2653, 0.7127]], "relaxed_in": "r²SCAN", "starting_structure": "a measured one from the Crystallography Open Database"}, "notes_on_the_results": {"notes": ["Band gap in mBJ, by VASP, on the structure that r²SCAN gave: 1.92 eV, indirect, from a point near k = (0, 0.6, 0) to the zone-boundary point k = (1, 0, 0). The least direct gap is 2.05 eV, at the zone-boundary point k = (1, 0, 0). Here k is in the reciprocal axes of the conventional cell.", "The potential's strength c, which follows from the cell's mean of |∇ρ|/ρ, is 1.41. Becke and Johnson's own potential has c = 1.", "Band gap in r²SCAN itself, by our DFT code in the ground state: 1.16 eV, indirect, from a point near k = (0, 0.59, 0) to a point near k = (0, 0.13, 0)."]}, "run_times": {"this_calculation": ["VASP, mBJ ground state and band-edge search (16 atoms, 50 k-points): 7.5 min on 16 vCPUs (AMD EPYC)."]}}